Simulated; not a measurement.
{"formula": "RbKSiOSeS", "space_group": "P-1", "property": "relaxed structure and formation energy", "method": {"name": "r²SCAN+rVV10", "program": "dft"}, "notes": ["The hull is built from a list of measured and predicted phases of these elements, in the same method. Most of those were relaxed by a learned potential and then loosely by DFT, which in a few left the potential's cell as it was.", "Our list of phases has no other structure of this formula, so none was compared.", "The gap in r²SCAN+rVV10 is typically 20 to 30% too narrow, by our tests."], "caution": "Some of these results are doubtful; see the notes after them.", "values": {"formation_energy_eV_per_atom": -1.729, "energy_above_hull_meV_per_atom": 35, "cohesive_energy_eV_per_atom": 4.26, "band_gap_eV": 3.52, "gap_is_direct": false, "least_direct_gap_eV": 3.72, "density_g_per_cm3": 2.95, "volume_Å3_per_atom": 26.25, "magnetic_order": "none", "dimensions_of_bonding": 3, "is_polar": false, "nearest_neighbours_Å": {"Si–O": 1.7, "Si–S": 2.06, "Si–Se": 2.22, "K–O": 2.67, "Rb–O": 2.9}, "neighbours": {"Rb": "1 O at 2.90 Å, 3 S (1 at 3.35, 1 at 3.46 and 1 at 3.50 Å), 3 Se (1 at 3.49, 1 at 3.64 and 1 at 3.80 Å) and 4 Si at 3.78 to 3.96 Å [1 more Se at 4.23 Å]", "K": "1 O at 2.67 Å, 2 S at 3.14 and 3.21 Å and 3 Se (1 at 3.36, 1 at 3.47 and 1 at 3.54 Å)", "Si": "2 O at 1.70 and 1.71 Å (88° apart), 1 S at 2.06 Å and 1 Se at 2.22 Å [SiO₂SSe, with angles of 88, 110, 113 and 119°]", "O": "2 Si at 1.70 and 1.71 Å (92° apart), 1 K at 2.67 Å and 1 Rb at 2.90 Å", "Se": "1 Si at 2.22 Å, 3 K (1 at 3.36, 1 at 3.47 and 1 at 3.54 Å) and 3 Rb (1 at 3.49, 1 at 3.64 and 1 at 3.80 Å)", "S": "1 Si at 2.06 Å, 2 K at 3.14 and 3.21 Å and 3 Rb (1 at 3.35, 1 at 3.46 and 1 at 3.50 Å)"}, "shortest_distances_of_other_pairs_Å": {"Si–Si": 2.45, "K–Si": 3.59, "K–K": 3.64, "Rb–K": 3.95}, "lowest_mixture_of_other_formulas": [{"formula": "K6Si2OS6", "space_group": "P2_1/c", "share_of_atoms": 0.417, "formation_energy_eV_per_atom": -1.563, "structure_is_from": "the Materials Project"}, {"formula": "Rb4SiSe4", "space_group": "P-43n", "share_of_atoms": 0.375, "formation_energy_eV_per_atom": -1.27, "structure_is_by_analogy": true}, {"formula": "SiO2", "space_group": "P3_221", "share_of_atoms": 0.208, "formation_energy_eV_per_atom": -3.055, "structure_is_from": "the Materials Project"}], "energy_above_that_mixture_meV_per_atom": 35}, "structure": {"cell": {"a": 6.803, "b": 6.975, "c": 7.003, "alpha": 83.59, "beta": 78.94, "gamma": 75.48}, "sites": [["Rb", "2i", 0.1118, 0.1839, 0.1816], ["K", "2i", 0.3625, 0.6005, 0.2986], ["Si", "2i", 0.3751, 0.0251, 0.6515], ["O", "2i", 0.3835, 0.9383, 0.4315], ["Se", "2i", 0.1494, 0.3152, 0.6828], ["S", "2i", 0.3669, 0.8086, 0.8766]], "relaxed_in": "r²SCAN+rVV10", "before_relaxation": {"source": "a calculated one from the Open Quantum Materials Database", "space_group": "P-1", "cell": {"a": 6.655, "b": 7.565, "c": 8.146, "alpha": 72.69, "beta": 65.99, "gamma": 64.99}, "sites": [["Rb", "2i", 0.0674, 0.1727, 0.1735], ["K", "2i", 0.336, 0.57, 0.2851], ["Si", "2i", 0.4025, 0.0414, 0.6551], ["O", "2i", 0.3238, 0.9869, 0.5037], ["Se", "2i", 0.2026, 0.3531, 0.7112], ["S", "2i", 0.4036, 0.8294, 0.886]]}}, "notes_on_the_results": {"notes": ["DFT reaches this structure both by itself and after a learned potential has taken the relaxation's first steps. No distortion of lower symmetry was looked for, except any that an order of spins or orbitals brings, so the crystal may be unstable against one.", "The crystal's relaxation moved far from the starting structure.", "Through its 2 O, 1 Se and 1 S, Si shares an edge with 1 Si. That count leaves out Rb and K.", "The formation energy is relative to bcc Rb, bcc K, diamond Si, O₂ molecules, trigonal Se and orthorhombic S₈.", "No moments survive from a start with parallel spins.", "The band gap is indirect, from the zone-boundary point k = (0, 0.5, 0) to Γ. The least direct gap lies at Γ. Here k is in the reciprocal axes of the conventional cell."], "on_the_method": {"known_error": "On compounds with a large volume per atom in our tests, it missed measured formation enthalpies by 0.06 eV per atom and volumes by 1.7% on average. Its competing phases and elements may have used any of our builds. Put on one zero, their energies agreed within 0.13 meV per atom in nine of ten, but about one magnetic run in fifty ended in another state."}}, "run_times": {"relaxation_and_ground_state": ["The learned potential PET-MAD, first guess at the structure, which DFT may not use (12 atoms): 21 s on 4 vCPUs (AMD EPYC).", "r²SCAN+rVV10 single point, 3 runs (12 atoms): from 10 s (36 k-points, spin-polarised) to 14 s (140 k-points) on 16 vCPUs (Intel Xeon), summing to 37 s.", "r²SCAN+rVV10 relaxation, 4 runs (12 atoms): from 6 s (3×3×3 k-mesh, 5 steps) to 20 s (36 k-points, 10 steps) on 16 vCPUs, summing to 50 s.", "r²SCAN+rVV10 single point with band energies, 3 runs (12 atoms, 36 k-points): from 6 s (bands at 29 k-points) to 16 s (bands at 125 k-points) on 16 vCPUs (Intel Xeon), summing to 30 s.", "Together these used 33 vCPU-minutes."]}}